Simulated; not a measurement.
{"material": "amorphous Y₀.₈Ta₀.₂O₁.₇ on Si₃Ge", "family": "amorphous insulators on silicon, germanium and other cubic channels", "design": {"channel": "Si3Ge", "host": "Y", "guest": "Ta", "share": 0.2, "nitrogen": 0}, "what": "one cell of amorphous Y₀.₈Ta₀.₂O₁.₇", "formula": "Ta7Y29O61", "method": "Quenched from the melt with the learned potential PET-MAD, which also gave the vibrations, and relaxed with its cell in r²SCAN (our DFT code). The gap with vibrations is from one snapshot, so its difference from the gap at rest is noisy. A gap is at Γ. It passes over one filled level for every 20 anions, and up to as many empty ones that are spread over fewer than ten atoms. The optical permittivity is from r²SCAN in VASP.", "check_against_measurements": {"summary": "This method failed its check, against internal photoemission from one group on 12 channels and photoemission from seven groups on silicon. Between channels, a change in the insulator's conduction edge over the channel's valence edge was 0.68 eV off (root mean square), where 0.5 was allowed and predicting no change gives 0.70. A change of insulator was 0.69 eV off for electrons, against 0.64, and 0.87 for holes, against 0.92. Without silica, both were about twice as far off as predicting no change. Against internal photoemission, the conduction edges of insulators other than silica lay 0.5 eV too low on silicon, on average, and 0.5 eV too high on germanium. Barriers for holes were 0.7 eV too high on average, and Al₂O₃'s and HfO₂'s on silicon 0.9 to 2.3 eV too high. Nine of the alloy channels weren't compared, SiGe among them. The channel's gap, which the barrier for electrons subtracts, is unchecked, as are the density, the permittivity and the bonds.", "properties": {}}, "caveats": ["By our own rule, a cell is partly crystallised if its cations' strongest Bragg peak is over half a perfect crystal's. Glassy ones have 0.15 to 0.4 of it, and some lie between.", "The hybrid's gaps of these glasses can miss those of real films by about 2 eV either way. Silica's is 9.9 eV against a measured 8.9 (Afanas'ev and Stesmans, 2000)."], "quench_ps": 13.8, "partly_crystallised": false, "density_g_cm3": 5.582, "optical_permittivity_zz": 3.823, "gap_ev": {"r2scan": 4.139, "hse06": 5.178, "dielectric_dependent_pbe0": 6.034, "dielectric_dependent_pbe0_with_vibrations": 5.945}, "cations": {"Ta": {"anions_around": 5.714, "median_bond_angstrom": 1.976}, "Y": {"anions_around": 6.345, "median_bond_angstrom": 2.303}}, "largest_force_left_ev_angstrom": 0.044, "structure_from_learned_potential": {"lattice_angstrom": [[11.276, 0.0, 0.0], [0.0, 11.276, 0.0], [0.0, 0.0, 11.276]], "sites_fractional": [["O", 0.846, 0.0353, 0.8085], ["Y", 0.8841, 0.1866, 0.2872], ["Ta", 0.9648, 0.6506, 0.4913], ["Ta", 0.0967, 0.223, 0.5184], ["O", 0.2128, 0.7578, 0.2175], ["O", 0.1177, 0.0517, 0.8381], ["O", 0.9065, 0.5527, 0.3657], ["Y", 0.9966, 0.1894, 0.787], ["O", 0.8462, 0.7474, 0.5603], ["Y", 0.1614, 0.4821, 0.6281], ["O", 0.407, 0.7483, 0.7983], ["Y", 0.3007, 0.0723, 0.3618], ["Y", 0.7346, 0.6502, 0.7149], ["O", 0.5473, 0.151, 0.5695], ["O", 0.0316, 0.0884, 0.6079], ["O", 0.4634, 0.9859, 0.7382], ["O", 0.2652, 0.1425, 0.5645], ["Y", 0.4796, 0.329, 0.1699], ["O", 0.9001, 0.0147, 0.0298], ["O", 0.1291, 0.6558, 0.5402], ["O", 0.2077, 0.023, 0.1789], ["Ta", 0.8838, 0.6426, 0.9713], ["O", 0.3814, 0.0027, 0.0143], ["Y", 0.6714, 0.03, 0.6921], ["O", 0.5897, 0.8709, 0.5233], ["Y", 0.5413, 0.8089, 0.3345], ["Y", 0.2185, 0.7197, 0.8761], ["O", 0.1194, 0.8223, 0.7579], ["O", 0.0223, 0.756, 0.3604], ["Y", 0.8101, 0.4081, 0.4938], ["O", 0.389, 0.9108, 0.2699], ["O", 0.8364, 0.2582, 0.8813], ["O", 0.3373, 0.8498, 0.5761], ["O", 0.2426, 0.5318, 0.814], ["Y", 0.7311, 0.577, 0.2455], ["Y", 0.5686, 0.5967, 0.0229], ["O", 0.6332, 0.8354, 0.7555], ["O", 0.7147, 0.2571, 0.367], ["O", 0.7817, 0.2039, 0.0995], ["Y", 0.4338, 0.5353, 0.7517], ["O", 0.8902, 0.5401, 0.1213], ["O", 0.0926, 0.3077, 0.6718], ["O", 0.9525, 0.7929, 0.1115], ["Y", 0.3511, 0.6038, 0.1963], ["Y", 0.0602, 0.9168, 0.2492], ["Y", 0.2357, 0.7665, 0.4273], ["Y", 0.0417, 0.6343, 0.1935], ["O", 0.0749, 0.2856, 0.9569], ["O", 0.0549, 0.6383, 0.9719], ["Y", 0.4107, 0.1934, 0.7144], ["O", 0.3499, 0.4814, 0.5905], ["O", 0.7531, 0.0664, 0.5201], ["O", 0.1579, 0.378, 0.4596], ["O", 0.1805, 0.5075, 0.1559], ["O", 0.168, 0.942, 0.4272], ["Y", 0.9926, 0.9029, 0.8917], ["Y", 0.1799, 0.9712, 0.6463], ["Y", 0.7828, 0.8826, 0.1402], ["O", 0.6098, 0.5632, 0.8403], ["O", 0.9924, 0.3157, 0.206], ["O", 0.8371, 0.5053, 0.8933], ["O", 0.4041, 0.7624, 0.0435], ["O", 0.4044, 0.4897, 0.0368], ["Ta", 0.6148, 0.134, 0.4156], ["Y", 0.2385, 0.4024, 0.9668], ["Y", 0.908, 0.3565, 0.0389], ["O", 0.9379, 0.26, 0.4649], ["O", 0.3088, 0.2413, 0.8719], ["O", 0.6645, 0.975, 0.0094], ["O", 0.8656, 0.7493, 0.8413], ["O", 0.736, 0.7054, 0.0489], ["O", 0.5012, 0.355, 0.7522], ["O", 0.2925, 0.2696, 0.1233], ["O", 0.3897, 0.4363, 0.2954], ["O", 0.4749, 0.1805, 0.3258], ["O", 0.3978, 0.6757, 0.3859], ["Y", 0.1757, 0.3462, 0.2662], ["Ta", 0.7683, 0.1069, 0.9572], ["Ta", 0.3066, 0.8878, 0.1154], ["Y", 0.5101, 0.9, 0.9109], ["O", 0.1327, 0.1699, 0.3544], ["O", 0.6631, 0.4996, 0.4058], ["O", 0.7295, 0.4539, 0.6571], ["O", 0.6349, 0.1513, 0.8446], ["O", 0.639, 0.4414, 0.1125], ["O", 0.9521, 0.5205, 0.5951], ["Y", 0.7942, 0.9004, 0.4389], ["Ta", 0.4857, 0.815, 0.6493], ["O", 0.8916, 0.9893, 0.2914], ["Y", 0.6796, 0.3711, 0.8168], ["O", 0.7362, 0.7734, 0.3027], ["Y", 0.218, 0.1269, 0.9939], ["Y", 0.4772, 0.515, 0.4549], ["O", 0.547, 0.6547, 0.2108], ["O", 0.5357, 0.6534, 0.6159], ["O", 0.175, 0.8704, 0.0057], ["O", 0.6429, 0.9943, 0.3221]]}, "structure_after_r2scan": {"lattice_angstrom": [[11.285, -0.099, -0.127], [-0.099, 11.301, -0.199], [-0.127, -0.199, 11.251]], "sites_fractional": [["O", 0.8487, 0.03, 0.8053], ["Y", 0.8933, 0.1868, 0.286], ["Ta", 0.9684, 0.6531, 0.4986], ["Ta", 0.0953, 0.2221, 0.5157], ["O", 0.2058, 0.7591, 0.2176], ["O", 0.1149, 0.0503, 0.8303], ["O", 0.902, 0.5564, 0.3703], ["Y", 0.995, 0.1878, 0.7818], ["O", 0.8535, 0.7544, 0.5682], ["Y", 0.1655, 0.4803, 0.6262], ["O", 0.4027, 0.752, 0.7954], ["Y", 0.2998, 0.0737, 0.3611], ["Y", 0.725, 0.6686, 0.7108], ["O", 0.5532, 0.1589, 0.5679], ["O", 0.0327, 0.0858, 0.5999], ["O", 0.4519, 0.9946, 0.7269], ["O", 0.2645, 0.1465, 0.5593], ["Y", 0.4792, 0.3348, 0.165], ["O", 0.9043, 0.0013, 0.0288], ["O", 0.1373, 0.6485, 0.5333], ["O", 0.208, 0.0215, 0.1815], ["Ta", 0.8865, 0.6408, 0.9769], ["O", 0.3805, 0.9993, 0.0219], ["Y", 0.6676, 0.0291, 0.68], ["O", 0.5917, 0.8765, 0.5351], ["Y", 0.5418, 0.8108, 0.3432], ["Y", 0.2192, 0.7194, 0.878], ["O", 0.1217, 0.8196, 0.7512], ["O", 0.0206, 0.7601, 0.3698], ["Y", 0.8075, 0.4138, 0.4888], ["O", 0.3887, 0.9081, 0.2717], ["O", 0.8269, 0.2506, 0.8754], ["O", 0.3342, 0.8512, 0.573], ["O", 0.2489, 0.5302, 0.8133], ["Y", 0.7276, 0.5792, 0.2428], ["Y", 0.5611, 0.6038, 0.0221], ["O", 0.6266, 0.8464, 0.7628], ["O", 0.7204, 0.2552, 0.3609], ["O", 0.7962, 0.2009, 0.0975], ["Y", 0.4385, 0.5365, 0.7521], ["O", 0.8885, 0.5368, 0.1238], ["O", 0.095, 0.3081, 0.6729], ["O", 0.9502, 0.7803, 0.1224], ["Y", 0.3463, 0.6042, 0.1951], ["Y", 0.0601, 0.9143, 0.2469], ["Y", 0.2337, 0.7679, 0.4234], ["Y", 0.0384, 0.6277, 0.2056], ["O", 0.0735, 0.2789, 0.9543], ["O", 0.0553, 0.6392, 0.9715], ["Y", 0.4083, 0.2047, 0.7042], ["O", 0.3591, 0.46, 0.594], ["O", 0.7572, 0.0721, 0.5186], ["O", 0.1618, 0.3741, 0.4586], ["O", 0.1767, 0.5041, 0.1579], ["O", 0.1709, 0.9444, 0.4255], ["Y", 0.9926, 0.9001, 0.8793], ["Y", 0.1828, 0.9737, 0.6455], ["Y", 0.7826, 0.8754, 0.1464], ["O", 0.617, 0.5749, 0.8406], ["O", 0.9953, 0.3208, 0.2085], ["O", 0.8475, 0.4968, 0.8977], ["O", 0.3763, 0.7458, 0.0424], ["O", 0.4033, 0.4838, 0.0394], ["Ta", 0.6187, 0.1362, 0.4119], ["Y", 0.2409, 0.3945, 0.9597], ["Y", 0.9118, 0.3544, 0.0378], ["O", 0.9374, 0.2653, 0.468], ["O", 0.307, 0.2314, 0.8664], ["O", 0.6706, 0.9766, 0.0286], ["O", 0.8598, 0.7451, 0.8481], ["O", 0.7364, 0.6984, 0.0555], ["O", 0.5073, 0.3574, 0.7733], ["O", 0.2922, 0.2671, 0.117], ["O", 0.3862, 0.4364, 0.2928], ["O", 0.4763, 0.1811, 0.3259], ["O", 0.3952, 0.6739, 0.3855], ["Y", 0.1811, 0.3438, 0.2641], ["Ta", 0.777, 0.0959, 0.9587], ["Ta", 0.3036, 0.8834, 0.1165], ["Y", 0.5212, 0.9468, 0.9064], ["O", 0.1239, 0.1668, 0.35], ["O", 0.6564, 0.4973, 0.3978], ["O", 0.7258, 0.4676, 0.6508], ["O", 0.6271, 0.1121, 0.8583], ["O", 0.6347, 0.4476, 0.1076], ["O", 0.957, 0.522, 0.5956], ["Y", 0.8067, 0.9042, 0.4422], ["Ta", 0.4767, 0.8195, 0.6557], ["O", 0.893, 0.988, 0.2918], ["Y", 0.6913, 0.3891, 0.8143], ["O", 0.7356, 0.7743, 0.3111], ["Y", 0.2182, 0.1189, 0.9919], ["Y", 0.4751, 0.5155, 0.4552], ["O", 0.5435, 0.6633, 0.2081], ["O", 0.5303, 0.6576, 0.6152], ["O", 0.1686, 0.876, 0.0033], ["O", 0.6416, 0.9915, 0.3245]]}, "run_times": ["r²SCAN and HSE06 on the channel's crystal in our DFT code (8 atoms): 120 s on 16 vCPUs (Intel Xeon).", "melt, quench and vibrations of the glass with PET-MAD, 6 runs (97 atoms): 1,615 to 3,636 s each on 4 vCPUs (AMD EPYC).", "r²SCAN relaxation of the glass in our DFT code, 6 runs (97 atoms): 122 to 611 s each on 16 vCPUs (AMD EPYC, Intel Xeon).", "levels of the glass in our DFT code, once with HSE06 and twice with dielectric-dependent PBE0, 6 runs (97 atoms): 213 to 469 s each on 16 vCPUs (AMD EPYC, Intel Xeon).", "melt and quench of the insulator on the channel with PET-MAD, 10 runs (212 atoms): 648 to 1,425 s each on 16 vCPUs (AMD EPYC, Intel Xeon).", "r²SCAN relaxation of the stack in our DFT code, 10 runs (212 atoms): 119 to 615 s each on 16 vCPUs (AMD EPYC, Intel Xeon)."]}